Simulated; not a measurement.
{"formula": "Ti2V2Mo3", "space_group": "C2/m", "property": "Bader charges", "method": {"name": "r²SCAN, with Bader's analysis of the density", "program": "our DFT code", "known_error": "In our tests on over 100 crystals, our DFT code's and VASP's mean charges of an element differed by 0.01 e in the median, and by about 0.3 e at most, in perchlorates, where our DFT code's match a calculation with all the electrons."}, "notes": ["A Bader charge is not an oxidation state: in a salt it's usually smaller, and in an alloy it also counts how the atoms share the space.", "Our own script averages the atoms' charges, and gives any maximum of the density on a bond between two like atoms of a non-metal or metalloid to those atoms.", "Electrons between the atoms, as in an electride, count as an atom's unless the density has a maximum there."], "caution": "The crystal's structure or ground state is in some doubt; see the notes after the results.", "structure": {"cell": {"a": 9.941, "b": 3.133, "c": 6.967, "beta": 98.29}, "sites": [["Ti", "4i", 0.4289, 0, 0.2923], ["V", "4i", 0.1532, 0, 0.4214], ["Mo", "2a", 0, 0, 0], ["Mo", "4i", 0.2896, 0, 0.86]], "relaxed_in": "r²SCAN", "starting_structure": "a calculated one from the Alexandria database"}, "values": {"mean_charges_e": {"Ti": 1.0, "V": -0.05, "Mo": -0.64}, "mean_basin_volumes_Å3": {"Ti": 11.3, "V": 14.8, "Mo": 18.4}}, "ground_state": {"method": "r²SCAN", "program": "our DFT code", "energy_above_hull_meV_per_atom": 45, "magnetic_order": "antiferromagnetic"}, "notes_on_the_results": {"notes": ["The remaining notes are on the crystal's structure and ground state.", "Only some starts reach its moments, and DFT often gives such a metal moments that the real one lacks, so this one's may not be real.", "In its magnetic order, a distortion strains the crystal by up to 0.7% and shifts atoms by up to 0.02 Å, which is averaged out in the structure that is given."]}, "run_times": {"this_property": ["Our DFT code, r²SCAN single point with Bader charges (14 atoms, 480 k-points, spin-polarised): 95 s on 16 vCPUs (AMD EPYC)."]}}